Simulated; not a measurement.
{"formula": "Sb3O2S2", "space_group": "C2/m", "property": "orbital make-up of the electronic states", "method": {"name": "r²SCAN+rVV10, with Löwdin's projections of the states", "program": "our DFT code", "known_error": "In our tests on 61 crystals, our DFT code and VASP agreed within 0.05 eV on a centre and 1 point on a share nine times in ten, but another choice of orbitals often changes a share by 10 to 60% of itself, and typically moves a centre by 0.1 eV, or by 0.3 for an early metal's d and 0.7 for a metal's p."}, "notes": ["Our DFT code projects the states on free atoms' orbitals, made orthogonal by Löwdin's method, and our own script averages over energy, so counts and shares are approximate.", "A shell's centre is the mean energy of the middle 80% of its filled states, over all its element's atoms, and its marks are the means around their 10% and 90% points. Its count includes its share of the bonds, so a formally empty shell has one too.", "What a shell has below the lowest energy that is counted, as in the 2s bands of N, O and F, is left out, so its count can be short.", "Energies are from the Fermi level, and states are counted down to −12 eV, or −17 for Sb 5s. A shell may have gaps between its marks, so its centre is a mean and needn't be a level. Weight in a distant band can pull a mark far out, and the centre too.", "Densities of states are of both spins, and are converged to about 5%, except beside narrow peaks and in dips. Those at the Fermi level are averaged over about 0.1 eV, so beside a steep edge they take in its tail.", "The rest of the states lies in shells that aren't named, such as most elements' outer s, or in no orbital, as between the atoms.", "These states are calculated without spin–orbit coupling, which would split Sb 5p."], "structure": {"cell": {"a": 12.304, "b": 4.063, "c": 6.143, "beta": 111.66}, "sites": [["Sb", "2a", 0, 0, 0], ["Sb", "4i", 0.1907, 0, 0.7648], ["O", "4i", 0.2802, 0, 0.1192], ["S", "4i", 0.386, 0, 0.7031]], "relaxed_in": "r²SCAN+rVV10", "starting_structure": "a calculated one from the Alexandria database"}, "values": {"filled_shells": {"Sb 5s": {"electrons_per_atom": 1.7, "centre_eV": -7.96, "lower_mark_eV": -11.7, "upper_mark_eV": -1.4}, "Sb 5p": {"electrons_per_atom": 1.9, "centre_eV": -3.9, "lower_mark_eV": -6.8, "upper_mark_eV": -1.1}, "O 2p": {"electrons_per_atom": 5.0, "centre_eV": -4.35, "lower_mark_eV": -8.4, "upper_mark_eV": -2.0}, "S 3p": {"electrons_per_atom": 4.6, "centre_eV": -2.89, "lower_mark_eV": -6.1, "upper_mark_eV": -0.9}}, "states_at_the_fermi_level_per_eV_per_atom": 0.26, "mean_states_per_eV_per_atom_in_ranges_from_the_fermi_level": {"−1.5 to 0 eV": 0.32, "−0.3 to 0 eV": 0.24, "0 to 0.3 eV": 0.23, "0 to 1.5 eV": 0.095}, "shares_at_the_fermi_level_percent": {"Sb 5p": 44, "S 3p": 31, "Sb 5s": 15, "O 2p": 7, "the rest": 3}, "states_at_the_fermi_level_per_eV_per_atom_of_its_element": {"Sb 5s": 0.091, "Sb 5p": 0.26, "O 2p": 0.06, "S 3p": 0.28}}, "ground_state": {"method": "r²SCAN+rVV10", "program": "our DFT code", "energy_above_hull_meV_per_atom": 83, "magnetic_order": "none"}, "notes_on_the_results": {"notes": ["Within 1.5 eV of the Fermi level the density of states, per eV and atom and averaged over about 0.1 eV, is highest (0.51) at the lower end of that range. Unaveraged, it is under 0.002, as in a gap or a very light band, from about +1.38 to +1.68 eV."]}, "run_times": {"this_property": ["Our DFT code, r²SCAN+rVV10 single point with density of states (7 atoms, 486 k-points, 3,468-point k-mesh for the density of states): 48 s on 16 vCPUs (Intel Xeon)."]}}